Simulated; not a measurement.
{"formula": "Li2Mo2O5(SeO3)2", "space_group": "Pmn2_1", "property": "the band gap in the modified Becke–Johnson potential, a semilocal stand-in for a hybrid", "method": {"name": "the mBJ potential, starting from the crystal as relaxed in r²SCAN", "program": "VASP 6.6.1", "run_in": "mBJ", "in_general": "Tran and Blaha's potential (2009) is made for gaps. It is self-consistent on the ground state's structure and magnetic order, without spin–orbit coupling. In our tests against measured gaps, it erred by 0.2 eV without bias for 29 common s–p semiconductors, where r²SCAN was 0.55 too low. mBJ averaged 0.7 too low for wide-gap insulators, 0.4 for empty d shells and 1.3 for copper(I). Open d shells can be far off. VASP gives the potential and its levels, and our own scripts find the band edges.", "caveats": ["The authors of mBJ fitted its two parameters to the measured band gaps of 23 solids, and this crystal may have been among them."]}, "structure": {"cell": {"a": 8.288, "b": 16.69, "c": 19.266}, "sites": [["Li", "2a", 0, 0.0037, 0], ["Li", "2a", 0, 0.015, 0.4855], ["Li", "2a", 0, 0.4933, 0.2531], ["Li", "2a", 0, 0.4986, 0.732], ["Li", "4b", 0.2256, 0.3391, 0.4943], ["Li", "4b", 0.2266, 0.1652, 0.2415], ["Li", "4b", 0.2319, 0.6729, 0.4866], ["Li", "4b", 0.2318, 0.8369, 0.245], ["Mo", "4b", 0.2017, 0.8621, 0.5709], ["Mo", "4b", 0.2029, 0.8431, 0.0628], ["Mo", "4b", 0.204, 0.0017, 0.8456], ["Mo", "4b", 0.2047, 0.6481, 0.8163], ["Mo", "4b", 0.2065, 0.489, 0.0949], ["Mo", "4b", 0.2073, 0.3504, 0.813], ["Se", "2a", 0, 0.0103, 0.2221], ["Se", "2a", 0, 0.1718, 0.8798], ["Se", "2a", 0, 0.2364, 0.3898], ["Se", "2a", 0, 0.2633, 0.6381], ["Se", "2a", 0, 0.2664, 0.1146], ["Se", "2a", 0, 0.4649, 0.9268], ["Se", "2a", 0, 0.5189, 0.4684], ["Se", "2a", 0, 0.6575, 0.1242], ["Se", "2a", 0, 0.7057, 0.6758], ["Se", "2a", 0, 0.7813, 0.3683], ["Se", "2a", 0, 0.7994, 0.9196], ["Se", "2a", 0, 0.9838, 0.678], ["O", "2a", 0, 0.0048, 0.7649], ["O", "2a", 0, 0.0069, 0.8964], ["O", "2a", 0, 0.1029, 0.2505], ["O", "2a", 0, 0.1818, 0.6839], ["O", "2a", 0, 0.2676, 0.8486], ["O", "2a", 0, 0.274, 0.0308], ["O", "2a", 0, 0.3121, 0.4442], ["O", "2a", 0, 0.4009, 0.7913], ["O", "2a", 0, 0.4798, 0.0143], ["O", "2a", 0, 0.4917, 0.1433], ["O", "2a", 0, 0.5999, 0.7867], ["O", "2a", 0, 0.6135, 0.4907], ["O", "2a", 0, 0.7253, 0.8592], ["O", "2a", 0, 0.7526, 0.0929], ["O", "2a", 0, 0.7873, 0.6228], ["O", "2a", 0, 0.8029, 0.2856], ["O", "2a", 0, 0.891, 0.0327], ["O", "2a", 0, 0.916, 0.5505], ["O", "4b", 0.155, 0.1961, 0.1338], ["O", "4b", 0.1552, 0.2491, 0.5757], ["O", "4b", 0.1558, 0.2573, 0.3307], ["O", "4b", 0.1566, 0.7285, 0.7302], ["O", "4b", 0.1564, 0.4748, 0.5171], ["O", "4b", 0.1558, 0.6152, 0.0787], ["O", "4b", 0.1578, 0.9637, 0.2683], ["O", "4b", 0.1596, 0.4004, 0.9177], ["O", "4b", 0.159, 0.7116, 0.378], ["O", "4b", 0.1603, 0.1322, 0.8352], ["O", "4b", 0.1624, 0.9196, 0.6726], ["O", "4b", 0.1628, 0.7711, 0.9695], ["O", "4b", 0.1685, 0.9847, 0.4139], ["O", "4b", 0.168, 0.0906, 0.5249], ["O", "4b", 0.1693, 0.4108, 0.2687], ["O", "4b", 0.1698, 0.066, 0.0406], ["O", "4b", 0.1689, 0.5718, 0.2926], ["O", "4b", 0.1721, 0.4924, 0.6647], ["O", "4b", 0.1987, 0.8716, 0.1483], ["O", "4b", 0.2004, 0.7904, 0.5071], ["O", "4b", 0.2163, 0.9012, 0.8287], ["O", "4b", 0.222, 0.6112, 0.899], ["O", "4b", 0.2351, 0.2868, 0.7438], ["O", "4b", 0.2371, 0.3885, 0.08]], "relaxed_in": "r²SCAN", "starting_structure": "a measured one from the Crystallography Open Database"}, "values": {"band_gap_in_mBJ_in_eV": 2.93, "excess_of_the_least_direct_gap_over_the_band_gap_in_mBJ_in_eV": 0.04}, "notes_on_the_results": {"notes": ["Band gap in mBJ, by VASP, on the structure that r²SCAN gave: 2.93 eV, indirect, from Γ to the zone-boundary point k = (0.5, 0.5, 0). The least direct gap is 2.97 eV, at the zone-boundary point k = (0.5, 0.5, 0). Here k is in the reciprocal axes of the conventional cell.", "The potential's strength c, which follows from the cell's mean of |∇ρ|/ρ, is 1.45. Becke and Johnson's own potential has c = 1.", "Band gap in r²SCAN itself, by our DFT code in the ground state: 2.68 eV, indirect, from Γ to the zone-boundary point k = (0.5, 0.5, 0)."]}, "run_times": {"this_calculation": ["VASP, mBJ ground state and band-edge search (204 atoms, 4 k-points): 9.5 h on 60 vCPUs (AMD EPYC)."]}}